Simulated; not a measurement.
{"formula": "La2BiCuS5", "space_group": "Pnma", "property": "surface energy and band edges", "of": {"face": "(1 0 1)", "termination": "LaS, with Bi at 0.34 Å beneath it as cut"}, "method": {"name": "r²SCAN on a slab, with HSE06 for the band edges that are marked so", "program": "dft", "known_error": "In our tests on ten faces, ionisation energies were on average 0.4 eV off in HSE06 and 0.8 in r²SCAN, and up to 1.1 and 1.7 too low (MgO), and seven faces' affinities 0.3 and 0.4 eV off on average, and up to 0.9 and 1.2; the surface energy is untested."}, "notes": ["The cut breaks 14.4 La–S (3.01 to 3.18 Å) and 2.4 Bi–S (2.77 Å) bonds per nm², for the two new faces together.", "The slab is bare and stoichiometric. A learned potential (PET-OMat) chose its cut and starting positions, from which r²SCAN relaxed it, with its middle held. A reconstruction may have been missed.", "The remaining notes are on the crystal's structure and ground state.", "r²SCAN puts Cu's and Ag's filled d levels too high, so such a compound's gap is typically 0.6 to 1.1 eV too narrow, and can close."], "caution": "Some of these results are doubtful; see the notes after them.", "structure": {"cell": {"a": 12.06, "b": 3.998, "c": 17.075}, "sites": [["La", "4c", 0.0352, 0.25, 0.1733], ["La", "4c", 0.3741, 0.25, 0.0971], ["Bi", "4c", 0.2996, 0.25, 0.8629], ["Cu", "4c", 0.4099, 0.25, 0.4972], ["S", "4c", 0.0102, 0.25, 0.7017], ["S", "4c", 0.0854, 0.25, 0.9262], ["S", "4c", 0.106, 0.25, 0.4687], ["S", "4c", 0.2624, 0.25, 0.2655], ["S", "4c", 0.3087, 0.25, 0.6095]], "relaxed_in": "r²SCAN", "starting_structure": "a calculated one from the Materials Project", "slab": {"atoms": 108, "thickness_A": 29.6, "surface_cell": {"a": 4.0, "b": 20.9, "gamma": 90.0}}}, "values": {"surface_energy_J_per_m2": 0.58, "ionisation_energy_eV": 5.18, "electron_affinity_eV": 3.94, "ionisation_energy_hse06_eV": 5.54, "electron_affinity_hse06_eV": 3.84, "gap_at_face_eV": 1.25, "tensile_surface_stress_averaged_over_directions_N_per_m": -0.8, "outer_atoms_move_out_from_slab_middle_A": {"La": -1.32, "S": -0.3}}, "ground_state": {"method": "r²SCAN", "program": "dft", "energy_above_hull_meV_per_atom": 0, "magnetic_order": "none"}, "notes_on_the_results": {"notes": ["Relaxing moves La atoms by up to 1.3 Å, so the values are of a face that has rearranged, and may no longer end as it was cut.", "The surface energy isn't converged with thickness: a thinner slab gives 0.63 J/m².", "The values leave out spin–orbit coupling, which takes the crystal's gap from 1.25 to 1.16 eV, and can move both band edges.", "Another cut of this face gives 0.7 J/m²."]}, "run_times": {"this_property": ["The learned potential PET-OMat, first guess at the structure, which DFT may not use (36 atoms): 12 s on 4 vCPUs (AMD EPYC).", "The learned potential PET-OMat, screening and relaxations of candidate slabs, 3 runs (at most 128 atoms): from 2.3 min (1 face) to 7.7 min (13 faces) on 16 vCPUs (AMD EPYC), summing to 12 min.", "r²SCAN relaxation in a fixed cell, 10 runs (cell with vacuum): from 27 s (36 atoms, 10 k-points, 6 steps) to 4.3 min (108 atoms, 12 k-points, 9 steps) on 16 vCPUs (AMD EPYC), summing to 16 min.", "r²SCAN single point, 13 runs: from 16 s (36 atoms, 12 k-points, cell with vacuum) to 3.0 min (108 atoms, 16 k-points, cell with vacuum) on 16 vCPUs (AMD EPYC), summing to 11 min.", "r²SCAN single point, 5 runs (36 atoms): from 18 s (4 k-points, cell with vacuum) to 73 s (12 k-points, cell with vacuum) on 4 vCPUs (AMD EPYC), summing to 3.7 min.", "r²SCAN single point with band energies, 6 runs: from 12 s (36 atoms, 24 k-points, bands at 1 k-point) to 4.5 min (108 atoms, 16 k-points, bands at 15 k-points, cell with vacuum) on 16 vCPUs (AMD EPYC), summing to 15 min.", "r²SCAN single point with band energies (36 atoms, 10 k-points, bands at 1 k-point): 28 s on 4 vCPUs (AMD EPYC).", "HSE06 single point (36 atoms, 10 k-points): 20 s on 32 vCPUs (AMD EPYC).", "HSE06 single point, 4 runs (cell with vacuum): from 46 s (36 atoms, 4 k-points) to 3.7 min (72 atoms, 4 k-points) on 16 vCPUs (AMD EPYC), summing to 9.1 min.", "Together these used 17 vCPU-hours.", "These runs were for 5 cuts of its faces together."]}}